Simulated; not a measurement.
{"formula": "Pd3Sn4", "space_group": "C2/m", "property": "surface energy and work function", "of": {"face": "(1 0 0)", "terminations": ["half a plane of Sn, with Pd at 0.86 Å beneath it as cut", "half a plane of Sn, with Sn at 1.28 Å and Pd at 1.83 Å beneath it as cut"]}, "method": {"name": "r²SCAN on a slab", "program": "dft", "known_error": "In our r²SCAN tests, work functions were 0.2 eV too low on average and up to 0.7 (37 faces of 16 crystals), and five elements' mean surface energies within 21% of measurement; compounds' are untested."}, "notes": ["The surface stress is rough: in our test on one face of a metal, it went from 0.8 to 1.9 N/m with the mesh and the thickness.", "The cut leaves half of one plane on each side, and a face that ends in a whole plane can have very different values.", "The cut breaks 15.0 Pd–Sn (2.66 to 2.92 Å), 6.4 Sn–Sn (2.95 to 3.44 Å) and 4.3 Pd–Pd (2.91 Å) bonds per nm², for the two new faces together.", "The slab's two sides differ, so its energy and stress are their means, and any pair of numbers is in the order of the terminations.", "The slab is bare and stoichiometric. A learned potential (PET-OMat) chose its cut and starting positions, from which r²SCAN relaxed it, with its middle held. A reconstruction may have been missed, and no other thickness was tried.", "The values leave out spin–orbit coupling."], "structure": {"cell": {"a": 12.745, "b": 4.234, "c": 5.51, "beta": 104.17}, "sites": [["Pd", "2a", 0, 0, 0], ["Pd", "4i", 0.2175, 0, 0.3261], ["Sn", "4i", 0.1737, 0, 0.8134], ["Sn", "4i", 0.4302, 0, 0.6778]], "relaxed_in": "r²SCAN", "starting_structure": "a calculated one from the Alexandria database", "slab": {"atoms": 42, "thickness_A": 18.5, "surface_cell": {"a": 5.51, "b": 8.47, "gamma": 90.0}}}, "values": {"mean_surface_energy_J_per_m2": 0.97, "work_function_eV": [4.35, 4.52], "mean_tensile_surface_stress_averaged_over_directions_N_per_m": 0.7, "outer_atoms_move_out_from_slab_middle_A": [{"Sn": -0.16}, {"Sn": -0.14}]}, "ground_state": {"method": "r²SCAN", "program": "dft", "energy_above_hull_meV_per_atom": 8, "magnetic_order": "none"}, "notes_on_the_results": {"notes": ["Another cut of this face gives 0.93 J/m², as the mean of its two sides."]}, "run_times": {"this_property": ["The learned potential PET-OMat, first guess at the structure, which DFT may not use (7 atoms): 9 s on 4 vCPUs (AMD EPYC).", "The learned potential PET-OMat, screening and relaxations of candidate slabs, 3 runs (at most 112 atoms): from 32 s (1 face) to 3.6 min (15 faces) on 16 vCPUs, summing to 4.8 min.", "r²SCAN relaxation in a fixed cell, 4 runs (cell with vacuum, 5 steps): from 65 s (35 atoms, 21 k-points) to 3.5 min (42 atoms, 35 k-points) on 16 vCPUs (Intel Xeon), summing to 7.3 min.", "r²SCAN single point, 8 runs: from 28 s (7 atoms, 13×13×13 k-mesh) to 2.9 min (42 atoms, 70 k-points, cell with vacuum) on 16 vCPUs (Intel Xeon), summing to 10 min.", "Together these used 6.0 vCPU-hours.", "These runs were for 4 cuts of its faces together."]}}